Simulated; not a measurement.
{"formula": "RbSmCdSe3", "space_group": "Cmcm", "property": "relaxed structure and formation energy", "method": {"name": "r²SCAN+rVV10", "program": "our DFT code"}, "notes": ["A learned potential took the relaxation's first steps, and DFT finished it. No distortion of lower symmetry was looked for, except any that an order of spins or orbitals brings, so the crystal may be unstable against one.", "The hull is built from a list of measured and predicted phases of these elements, in the same method. Most of those were relaxed by a learned potential and then loosely by DFT, which in a few left the potential's cell as it was.", "A label such as Se1 counts that element's sites, in the structure's order.", "The formation energy is relative to bcc Rb, rhombohedral Sm, hcp Cd and trigonal Se.", "Our list of phases has no other structure of this formula, so none was compared.", "Sm is calculated as trivalent, with its 4f electrons held in the core, so their moment and levels are left out. Its PAW file is pslibrary's, regenerated with an added f projector that was set by agreement with VASP.", "Holding 4f in the core leaves false steps in formation energy from one lanthanide to the next. The energy above the hull mostly cancels these steps. A frozen 4f shell overstates the lanthanides' contraction. In our r²SCAN tests against measured cells, insulators' volumes were typically 2% too large with Pr or Nd and 1 to 2% too small with Dy to Tm, against 0.5% too large with Y, La or Lu. Sm's empty 4f level may really lie below the conduction band, and narrow the gap.", "The gap in r²SCAN+rVV10 is usually too narrow, unless a real 4f level lies inside it."], "structure": {"cell": {"a": 4.292, "b": 15.061, "c": 11.195}, "sites": [["Rb", "4c", 0, 0.2549, 0.25], ["Sm", "4a", 0, 0, 0], ["Cd", "4c", 0, 0.54, 0.25], ["Se", "4c", 0, 0.933, 0.25], ["Se", "8f", 0, 0.3715, 0.551]], "relaxed_in": "r²SCAN+rVV10", "before_relaxation": {"source": "a calculated one from the Alexandria database", "space_group": "Cmcm", "cell": {"a": 4.339, "b": 15.674, "c": 11.34}, "sites": [["Rb", "4c", 0, 0.2531, 0.25], ["Sm", "4a", 0, 0, 0], ["Cd", "4c", 0, 0.5369, 0.25], ["Se", "4c", 0, 0.9328, 0.25], ["Se", "8f", 0, 0.3762, 0.552]]}}, "values": {"formation_energy_eV_per_atom": -1.581, "energy_above_hull_meV_per_atom": 18, "band_gap_eV": 2.46, "gap_is_direct": true, "least_direct_gap_eV": 2.46, "density_g_per_cm3": 5.37, "volume_Å3_per_atom": 30.15, "magnetic_order_without_4f_moments": "none", "dimensions_of_bonding": 3, "is_polar": false, "nearest_neighbours_Å": {"Cd–Se": 2.6, "Sm–Se": 2.95, "Rb–Se": 3.44}, "neighbours": {"Rb": "8 Se (2 at 3.44, 4 at 3.63 and 2 at 3.80 Å)", "Sm": "6 Se (4 at 2.95 and 2 at 2.98 Å) [SmSe₆ octahedron, angles 86 to 94°]", "Cd": "4 Se (2 at 2.60 and 2 at 2.68 Å) [CdSe₄ tetrahedron, angles 106 to 118°]", "Se1": "2 Cd at 2.68 Å (106° apart), 2 Sm at 2.98 Å and 2 Rb at 3.44 Å", "Se2": "1 Cd at 2.60 Å, 2 Sm at 2.95 Å and 3 Rb (2 at 3.63 and 1 at 3.80 Å)"}, "shortest_distances_of_other_pairs_Å": {"Sm–Cd": 3.58, "Rb–Cd": 3.88}, "lowest_mixture_of_other_formulas": [{"formula": "RbSmSe2", "space_group": "R-3m", "share_of_atoms": 0.667, "formation_energy_eV_per_atom": -2.035, "structure_is_from": "the Materials Project"}, {"formula": "CdSe", "space_group": "P6_3mc", "share_of_atoms": 0.333, "formation_energy_eV_per_atom": -0.726, "structure_is_from": "the Materials Project"}], "energy_above_that_mixture_meV_per_atom": 18}, "notes_on_the_results": {"notes": ["Through its 6 Se, Sm shares edges with 2 Sm and 4 Cd, and corners with 2 Sm (Sm–Se–Sm 140°). Through its 4 Se, Cd shares edges with 4 Sm, and corners with 2 Cd (Cd–Se–Cd 106°). That count leaves out Rb.", "No moments survive from a start with parallel spins.", "The band gap is direct, at Γ."], "on_the_method": {"known_error": "On compounds with a large volume per atom in our tests, it missed measured formation enthalpies by 0.06 eV per atom and volumes by 1.7% on average. Its competing phases and elements may have used any of our builds. Put on one zero, their energies agreed within 0.13 meV per atom in nine of ten, but about one magnetic run in fifty ended in another state."}}, "run_times": {"relaxation_and_ground_state": ["The learned potential PET-OMat, first guess at the structure, which DFT may not use (12 atoms): 10 s on 4 vCPUs (Intel Xeon).", "Our DFT code, r²SCAN+rVV10 single point, 2 runs (12 atoms): 15 s (24 k-points, spin-polarised) and 15 s (120 k-points) on 4 vCPUs (AMD EPYC).", "Our DFT code, r²SCAN+rVV10 relaxation (12 atoms, 24 k-points, 6 steps): 17 s on 4 vCPUs (AMD EPYC).", "Our DFT code, r²SCAN+rVV10 single point with band energies (12 atoms, 24 k-points, bands at 52 k-points): 9 s on 16 vCPUs (AMD EPYC).", "Our DFT code, r²SCAN+rVV10 single point with band energies (12 atoms, 24 k-points, bands at 4 k-points): 8 s on 4 vCPUs (AMD EPYC).", "Together these used 6.7 vCPU-minutes."]}}